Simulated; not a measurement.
{"formula": "Ag2RuCl6", "space_group": "P-1", "property": "magnetic ground state among collinear orders", "method": {"name": "r²SCAN+rVV10", "program": "dft", "known_error": "On insulators without a U in our tests, it told rightly whether a magnet has a net moment or is an antiferromagnet in 124 of 135, missed measured ordered moments by 0.4 μB on average, and gave an order to 9 of 22 that really have none. Its competing phases and elements may have used any of our builds. Put on one zero, their energies agreed within 0.13 meV per atom in nine of ten, but about one magnetic run in fifty ended in another state."}, "notes": ["The moments are spins alone, and a site's is that within a sphere whose radius is about 0.4 of its atom's shortest bond. That holds only a third to three quarters of a 4d or 5d ion's spin.", "A label such as Cl1 counts that element's sites, in the structure's order.", "Without a U, the gap in r²SCAN+rVV10 of a compound with moments on an open d shell can be several times too narrow."], "caution": "Some of these results are doubtful; see the notes after them.", "structure": {"cell": {"a": 6.272, "b": 6.313, "c": 6.516, "alpha": 61.83, "beta": 63.71, "gamma": 66.88}, "sites": [["Ag", "2i", 0.2275, 0.3147, 0.2596], ["Ru", "1a", 0, 0, 0], ["Cl", "2i", 0.1785, 0.3285, 0.6956], ["Cl", "2i", 0.2289, 0.9217, 0.2373], ["Cl", "2i", 0.3095, 0.7241, 0.8174]], "relaxed_in": "r²SCAN+rVV10", "starting_structure": "a calculated one, made by putting other elements into a structure from the Materials Project or the Crystallography Open Database and relaxing it with the learned potential PET-OMat"}, "values": {"magnetic_order": "antiferromagnetic", "kind_of_order_is_decided_in_this_method": false, "net_moment_μB_per_formula_unit": 0.0, "site_moments_μB": {"Ru": [1.19, -1.19], "Cl1": [0.04, -0.04], "Cl2": [0.06, -0.06], "Cl3": [0.03, -0.03]}, "list_of_orders": [{"order": "the ground state's order (spins opposed in all of the Ru–Ru pairs at 6.27 Å, all at 6.31 Å and all at 6.52 Å)", "energy_meV_per_magnetic_atom": -13.3}, {"order": "spins opposed in all of the Ru–Ru pairs at 6.27 Å, none at 6.31 Å and all at 6.52 Å", "energy_meV_per_magnetic_atom": -11.2}, {"order": "spins opposed in all of the Ru–Ru pairs at 6.27 Å, all at 6.31 Å and none at 6.52 Å", "energy_meV_per_magnetic_atom": -10.2}, {"order": "spins opposed in all of the Ru–Ru pairs at 6.27 Å, none at 6.31 Å and none at 6.52 Å", "energy_meV_per_magnetic_atom": -10.2}, {"order": "parallel spins", "energy_meV_per_magnetic_atom": 0}]}, "ground_state": {"method": "r²SCAN+rVV10", "program": "dft", "energy_above_hull_meV_per_atom": 0}, "notes_on_the_results": {"notes": ["By their coarse meshes of k-points, the list's energies can be several meV off.", "The crystal's relaxation began in space group R-3 with 9 atoms in the primitive cell, and didn't keep that symmetry.", "The magnetic order is undecided, since the states that were compared may fill their orbitals differently. The values are for the one that ends lowest. Spins are opposed in all of the Ru–Ru pairs at 6.27 Å and in all at 6.31 Å. The spins form alternating (111) layers, 5.0 Å apart. With its spins parallel, the net moment is 2.00 μB per formula unit, which counts the spin outside the spheres too.", "This is the lowest state found from 34 collinear starts. The list's distances and energies, per Ru, are from rougher runs with fewer k-points, on one structure close to the final one. With the two compared states relaxed and with the full k-points, this state lies 21 meV per Ru below parallel spins. The list leaves out further states, from −2.3 up.", "The starting structure's symmetry leaves electrons in a partly filled degenerate level, which this order's lower symmetry splits. Parallel spins weren't found with it split alike, so the difference between the two isn't a coupling of spins alone.", "Parallel spins lie far closer to this order in the list, so they have a lower state than the one that was relaxed. The final difference is then too large for a coupling of the spins.", "The ground state leaves out spin–orbit coupling, which is strong on Ru, and can change or remove the moments, and with them the order and any gap."]}}